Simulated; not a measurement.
{"formula": "Nb2CuIn", "space_group": "P4/mmm", "property": "electric field gradients and quadrupole couplings", "method": {"name": "r²SCAN", "program": "dft", "known_error": "In our tests on 74 crystals, 83 quadrupole couplings of various elements lay typically 10% from the measured ones, and within 25% four times in five, though small ones can be far off."}, "notes": ["The gradients are for atoms at rest. Vzz is the tensor's principal value of largest size. A coupling is the size of eQVzz/h, for the isotope's tabulated quadrupole moment Q (Stone, IAEA, INDC(NDS)-0833, 2021).", "Spin–orbit coupling is left out, which can move the gradients at and beside In. In our tests it moved some heavy elements' by next to nothing, and Bi's in Bi₂Se₃ by over half."], "caution": "Some of these results are doubtful; see the notes after them.", "values": {"sites": {"Nb": {"Vzz_1e21_V_per_m2": 1.48, "asymmetry": 0.36, "isotope": "93Nb", "quadrupole_coupling_size_MHz": 11.5, "highest_NQR_line_MHz": 1.89}, "Cu": {"Vzz_1e21_V_per_m2": -4.03, "asymmetry": 0.0, "Vzz_axis": "along c", "isotope": "63Cu", "quadrupole_coupling_size_MHz": 21.4, "highest_NQR_line_MHz": 10.7}, "In": {"Vzz_1e21_V_per_m2": -13.3, "asymmetry": 0.0, "isotope": "115In", "quadrupole_coupling_size_MHz": 249, "highest_NQR_line_MHz": 41.4}}}, "structure": {"cell": {"a": 3.911, "c": 4.469}, "sites": [["Nb", "2e", 0, 0.5, 0.5], ["Cu", "1a", 0, 0, 0], ["In", "1c", 0.5, 0.5, 0]], "relaxed_in": "r²SCAN", "starting_structure": "a calculated one from the Alexandria database"}, "ground_state": {"method": "r²SCAN", "program": "dft", "energy_above_hull_meV_per_atom": 60, "magnetic_order": "none"}, "notes_on_the_results": {"notes": ["By Löwdin's projections, Cu's d orbitals hold 9.67 electrons, and dxy + dx²−y² − (dxz + dyz)/2 − dz² is +0.02, with z along the axis of Vzz. These counts move charge from anions to cations, so they compare only between sites with like neighbours, and to about 0.03 electron. A positive imbalance makes Vzz more positive, but uneven p orbitals, which aren't counted, often outweigh it.", "At Nb and In, a coarser mesh of k-points may change the gradient by up to a quarter, or by 0.04 × 10²¹ V/m² where it is small."]}, "run_times": {"this_property": ["r²SCAN single point with electric field gradients (4 atoms, 14,400 k-points): 16 s on 16 vCPUs (AMD EPYC).", "r²SCAN single point with electric field gradients (4 atoms, 5,780 k-points): 13 s on 4 vCPUs (AMD EPYC).", "r²SCAN single point (4 atoms, 3,136 k-points): 25 s on 4 vCPUs (AMD EPYC).", "Together these used 6.8 vCPU-minutes."]}}